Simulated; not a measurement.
{"formula": "Ba2GeF8", "space_group": "C2/m", "property": "phonon spectrum", "method": {"name": "harmonic phonons by finite displacements in r²SCAN", "program": "Our DFT code for the forces and phonopy 4.13 for the interpolation, with our own scripts for the force constants and sums", "known_error": "In our tests of r²SCAN, 11 of 136 crystals with a measured structure had an imaginary mode, and in 7 crystals whose lowest mode was at 20i to 73i cm⁻¹, VASP's lay within 9 cm⁻¹ of it."}, "notes": ["The force constants are from frozen waves at 9 distinct wavevectors, on a superlattice that is at least 12 Å across.", "The LO–TO splitting is from Born charges and ε∞ found by perturbation theory in our DFT code with r²SCAN.", "The optical frequencies at Γ are without the shift of the longitudinal modes.", "The zone's boundary is listed only where a wave doubles the cell.", "The dispersion's lines are in the reciprocal axes of the conventional cell, and run from Γ up to the wave that doubles the primitive cell. A point with * is interpolated, which is least sure for the lowest branches, and can make a real mode imaginary. At ζ = 0 the longitudinal modes have their shift for that direction.", "A negative frequency is an imaginary one.", "Wavevectors q are in the reciprocal axes of the conventional cell. After ≡ comes the shortest equivalent one.", "The remaining notes are on the crystal's structure and ground state.", "The gap of a halide in r²SCAN is typically 25 to 35% too narrow, by our tests."], "caution": "Some of these results are doubtful; see the notes after them.", "structure": {"cell": {"a": 6.27, "b": 15.02, "c": 4.662, "beta": 130.12}, "sites": [["Ba", "4g", 0, 0.339, 0], ["Ge", "2a", 0, 0, 0], ["F", "4h", 0, 0.2421, 0.5], ["F", "4i", 0.2245, 0, 0.8837], ["F", "8j", 0.2138, 0.0869, 0.3311]], "relaxed_in": "r²SCAN", "starting_structure": "a calculated one from the Alexandria database"}, "values": {"has_imaginary_modes": true, "most_imaginary_frequency_cm-1": -33, "most_imaginary_at": "Γ", "highest_frequency_cm-1": 684, "optical_frequencies_at_gamma_cm-1": [-33, 55, 69, 99, 100, 106, 121, 134, 138, 158, 173, 183, 198, 200, 219, 235, 236, 261, 296, 321, 322, 331, 335, 382, 495, 495, 572, 604, 643, 645], "highest_longitudinal_frequency_at_gamma_cm-1": 684, "frequencies_at_zone_boundary_cm-1": {"q = (1, 0, 0) ≡ (0, 1, 0)": [-29, 36, 43, 47, 66, 70, 79, 85, 126, 127, 136, 149, 159, 171, 184, 188, 195, 234, 237, 261, 292, 296, 322, 323, 331, 335, 400, 495, 495, 572, 604, 643, 684], "q = (1/2, 1/2, 1/2)": [22, 59, 60, 74, 79, 82, 91, 96, 104, 120, 134, 140, 179, 187, 200, 205, 210, 214, 220, 221, 257, 302, 324, 326, 343, 353, 374, 488, 508, 603, 620, 634, 640], "q = (1, 0, 1/2) ≡ (0, 1, 1/2)": [27, 75, 76, 82, 89, 96, 106, 107, 112, 116, 148, 156, 157, 165, 183, 191, 193, 210, 237, 244, 259, 299, 314, 342, 343, 356, 374, 509, 514, 585, 612, 625, 640], "q = (0, 0, 1/2)": [37, 66, 80, 89, 92, 100, 102, 103, 105, 115, 135, 145, 170, 170, 191, 193, 198, 201, 233, 238, 272, 299, 317, 343, 343, 356, 367, 509, 512, 586, 613, 627, 640], "q = (1/2, 1/2, 0)": [56, 60, 70, 70, 82, 86, 87, 90, 121, 133, 136, 145, 170, 173, 187, 198, 200, 210, 240, 240, 254, 303, 315, 330, 337, 367, 373, 475, 525, 584, 623, 640, 648]}, "dispersion_cm-1": {"(ζ, 0, 0)": {"ζ = 0": [-33, 0, 0, 0, 69, 72, 99, 100, 106, 122, 134, 138, 161, 173, 198, 200, 219, 235, 236, 251, 261, 302, 321, 322, 335, 359, 382, 495, 495, 572, 643, 645, 652], "ζ = 1/2*": [50, 63, 66, 78, 78, 84, 87, 93, 122, 127, 140, 146, 171, 173, 187, 195, 202, 211, 235, 244, 254, 303, 315, 330, 337, 367, 372, 475, 525, 584, 623, 640, 648], "ζ = 1": [-29, 36, 43, 47, 66, 70, 79, 85, 126, 127, 136, 149, 159, 171, 184, 188, 195, 234, 237, 261, 292, 296, 322, 323, 331, 335, 400, 495, 495, 572, 604, 643, 684]}, "(0, ζ, 0)": {"ζ = 0": [-33, 0, 0, 0, 55, 69, 99, 100, 121, 134, 138, 144, 158, 173, 183, 198, 200, 225, 235, 259, 294, 296, 321, 322, 331, 335, 400, 495, 495, 572, 604, 643, 684], "ζ = 1/3*": [-34, 15, 21, 26, 53, 71, 93, 100, 124, 131, 134, 148, 158, 172, 184, 196, 198, 228, 236, 260, 294, 296, 321, 323, 331, 335, 400, 495, 495, 572, 604, 643, 684], "ζ = 1/2*": [-33, 22, 29, 39, 51, 74, 86, 98, 125, 128, 134, 150, 158, 172, 184, 193, 197, 230, 236, 260, 293, 296, 321, 323, 331, 335, 400, 495, 495, 572, 604, 643, 684], "ζ = 1": [-29, 36, 43, 47, 66, 70, 79, 85, 126, 127, 136, 149, 159, 171, 184, 188, 195, 234, 237, 261, 292, 296, 322, 323, 331, 335, 400, 495, 495, 572, 604, 643, 684]}, "(0, 0, ζ)": {"ζ = 0": [-33, 0, 0, 0, 55, 69, 99, 100, 106, 122, 134, 138, 173, 176, 197, 200, 219, 235, 236, 243, 261, 321, 322, 330, 335, 337, 382, 495, 495, 582, 643, 645, 649], "ζ = 1/4": [43, 55, 61, 70, 74, 85, 86, 113, 113, 120, 130, 135, 160, 173, 196, 198, 205, 210, 238, 241, 262, 313, 322, 334, 339, 347, 375, 501, 514, 583, 628, 632, 643], "ζ = 1/2": [37, 66, 80, 89, 92, 100, 102, 103, 105, 115, 135, 145, 170, 170, 191, 193, 198, 201, 233, 238, 272, 299, 317, 343, 343, 356, 367, 509, 512, 586, 613, 627, 640]}}, "density_of_states": {"bin_width_cm-1": 40, "percent_of_modes": [3, 11, 14, 9, 11, 10, 5, 5, 9, 4, 0, 0, 5, 0, 2, 6, 4, 0], "percent_imaginary": 0.3}, "mean_frequency_cm-1": null, "zero_point_energy_meV_per_atom": null, "vibrational_entropy_J_per_K_mol_atoms": null, "isochoric_heat_capacity_J_per_K_mol_atoms": null}, "ground_state": {"method": "r²SCAN", "program": "our DFT code", "energy_above_hull_meV_per_atom": 19, "magnetic_order": "none"}, "notes_on_the_results": {"notes": ["There are imaginary modes at 2 of the 9 wavevectors that were calculated. The lowest calculated mode is 33i cm⁻¹ at Γ. It has 92% of its kinetic energy on F. F moves furthest. So the crystal would distort at 0 K, unless zero-point motion prevents it. Heat can make such a structure stable, which harmonic phonons can't show.", "The sums over the modes don't count as values, since they need every mode to be real. With every imaginary mode, which is 0.3% of all, taken as a real one of the same size, the sums over the zone give a mean frequency of 257 cm⁻¹, a zero-point energy of 47.8 meV per atom, and at 298 K an entropy of 28.5 and a heat capacity of 21.3 J/(K·mol of atoms). The lowest gap in the spectrum runs from 400 to 475 cm⁻¹."]}, "run_times": {"this_property": ["Our DFT code, r²SCAN single point, 23 runs (11 atoms, 96 k-points): 12 to 20 s each on 4 vCPUs (AMD EPYC), summing to 5.9 min.", "Our DFT code, r²SCAN single point, 103 runs: from 8 s (22 atoms, 48 k-points) to 28 s (44 atoms, 24 k-points) on 16 vCPUs (AMD EPYC), summing to 24 min.", "Our DFT code, r²SCAN DFPT permittivity and Born charges with their ground state (11 atoms, 60 k-points, further k-points of its own for the field's response): 13 s on 16 vCPUs (AMD EPYC).", "phonopy, phonon spectrum and thermal properties from given force constants (11 atoms): 6 s on 4 vCPUs (AMD EPYC).", "phonopy, phonon density of states from given force constants (11 atoms): 3 s on 4 vCPUs (AMD EPYC).", "phonopy, phonon dispersion from given force constants (11 atoms): 2 s on 4 vCPUs (AMD EPYC).", "Together these used 7.0 vCPU-hours."]}}